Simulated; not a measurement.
{"kind": "a ferroelectric domain wall in a random alloy", "material": "Zn₀.₉₁₇Mg₀.₀₈₃O", "phase": "wurtzite (P6₃mc), whose non-polar parent has flat hexagonal layers. That phase is assumed, and needn't be the stable one, nor switch in practice", "condition": "on its own relaxed lattice", "wall": "180° wall on (10-10), the zigzag inversion boundary IDB*", "method": "Plane-wave PAW DFT at 0 K, with no applied field and no zero-point energy, in the DFT code, whose builds are named with the runs below. The main method is r²SCAN+rVV10, on whose forces the structures were relaxed. The periodic cell has 216 sites and two walls, and is 25 Å long. It holds one random arrangement (number 3), with the guests spread evenly over the planes, and its lattice is the single domain's, relaxed in the host's shape. The wall's energy is the mean of four walls, from two cells in which the domains have changed places, so that the alloy's local preference for either domain cancels. One wall was then put at four places, 2.8 Å apart, which climbing elastic bands join, with the wall held flat, so that all the rows of atoms in one plane reverse together. A wall that moves row by row meets lower barriers. The learned potential PET-MAD proposed starts and steps. It relaxed 6 shaken copies of each single domain, 11 of each place of the wall and several starting paths for each band, and DFT tried the lowest. A copy of a single domain in which a row had reversed wasn't counted, though in a rich alloy one can be lower. The values in r²SCAN, PBEsol, LDA and HSE06 are single points on the main method's structures, stretched as each one's lattice of the pure host is, which tend to agree better than separate relaxations would. In a rich alloy the pure host's stretch leaves the other methods under stress. The DFT code's energies are on a shifted 2×2×1 k-mesh, at a cutoff of 540 eV (510 in HSE06). Its search for lower electronic states was on for each of those points, which were closed shells, without spin.", "numerical_checks": "One arrangement in a small cell is only a sample. Along one series of AlScN the wall's energy strayed from a smooth trend by up to about 20%. Barriers hold only for the cell that is named, since in AlN eight lone defects' effects on one changed by 100% of their mean size, on average, in a cell of twice the area.", "series": ["The 180° wall on (10-10), the zigzag inversion boundary IDB*, in ZnO alloyed with Mg, in arrangement 3, changing the share of its Zn that is replaced", "The 180° wall on (10-10), the zigzag inversion boundary IDB*, in ZnO with about 8% of its Zn replaced, in arrangement 3, changing the guests"], "lab_check": "No measured barrier or binding energy was found, nor any directly measured wall energy, so those are unchecked. The main method met five of six marks on walls' structure and gap, which were set beforehand. At GaN's (10-10) wall one domain's Ga layers lie 7.5 pm along c from the other's N layers, against a measured 8 ± 1 (7% less), and the wall expands by 4.7 pm, against 0 ± 4, which is the miss (1.7% of the planes' spacing; Labat et al., doi:10.1021/acsnano.5b03857). That plane is lower than (11-20), as is seen. The gap there is unchanged within 0.4%, where luminescence suggests a fall of 0.55% (arXiv:1607.04036). That met its mark only barely, so small changes of a gap shouldn't be trusted. In GaN with 31% Sc, the steps between facing columns are 2% larger for the metals, and 15% smaller for N, than those imaged in a film that its authors modelled at that share (arXiv:2312.08645).", "wall_energy_mJ_per_m2": {"r²SCAN+rVV10": 182, "r²SCAN": 165, "PBEsol": 160, "LDA": 185, "HSE06": 144}, "mean_barrier_of_the_three_steps_in_both_directions_mJ_per_m2": {"r²SCAN+rVV10": 235, "r²SCAN": 230, "PBEsol": 229, "LDA": 255, "HSE06": 228}, "agreement": "The methods agree on the sign of the wall's energy, and span 22% of the largest value. The methods agree on the sign of the mean barrier to one step of the wall, and span 11% of the largest value.", "frame": "The wall lies in the xy plane, with the domain A above it and B below, and a step moves it upwards, so that B grows. From the non-polar parent, A's cations are shifted against its anions towards +x, and B's towards −x, and at a 90° wall both towards +z as well. A row is a line of atoms along x.", "steps": [{"band": 1, "cations_in_the_rows_that_reverse": {"Zn": 11, "Mg": 1}, "barrier_upwards_and_downwards_eV": {"r²SCAN+rVV10": [1.477, 1.439], "r²SCAN": [1.457, 1.418], "PBEsol": [1.444, 1.409], "LDA": [1.573, 1.541], "HSE06": [1.452, 1.415]}}, {"band": 2, "cations_in_the_rows_that_reverse": {"Zn": 11, "Mg": 1}, "barrier_upwards_and_downwards_eV": {"r²SCAN+rVV10": [1.451, 1.491], "r²SCAN": [1.429, 1.469], "PBEsol": [1.42, 1.451], "LDA": [1.554, 1.576], "HSE06": [1.424, 1.46]}}, {"band": 3, "cations_in_the_rows_that_reverse": {"Zn": 11, "Mg": 1}, "barrier_upwards_and_downwards_eV": {"r²SCAN+rVV10": [1.501, 1.496], "r²SCAN": [1.479, 1.474], "PBEsol": [1.458, 1.458], "LDA": [1.582, 1.589], "HSE06": [1.467, 1.464]}}], "in_r²SCAN+rVV10": {"lattice_Å": {"a": 3.229, "c": 5.188}, "shift_between_the_domains_as_a_share_of_the_pure_host's": 0.993, "wall's_area_in_the_cell_Å2": 100.5, "pure_host's_wall_energy_mJ_per_m2": 185, "bonds_and_charges": {"about": "An ion's neighbours are the counter-ions within 1.27 times the mean of its three shortest bonds.", "in_a_single_domain": {"Zn": {"ions_by_number_of_neighbours": {"4": 99}, "shortest_mean_longest_bond_Å": [1.961, 1.968, 1.98], "least_and_most_Bader_charge": [1.28, 1.29]}, "O": {"least_and_most_Bader_charge": [-1.49, -1.29]}, "Mg": {"ions_by_number_of_neighbours": {"4": 9}, "shortest_mean_longest_bond_Å": [1.952, 1.958, 1.968], "least_and_most_Bader_charge": [1.74, 1.74]}}, "within_2.9_Å_of_the_walls": {"Zn": {"ions_by_number_of_neighbours": {"4": 44}, "shortest_mean_longest_bond_Å": [1.944, 1.966, 2.033], "least_and_most_Bader_charge": [1.28, 1.29]}, "O": {"least_and_most_Bader_charge": [-1.49, -1.29]}, "Mg": {"ions_by_number_of_neighbours": {"4": 4}, "shortest_mean_longest_bond_Å": [1.941, 1.957, 2.002], "least_and_most_Bader_charge": [1.74, 1.74]}}}}, "gap_on_the_k-mesh,_which_misses_Γ,_in_a_single_domain_and_with_the_walls_eV": {"r²SCAN+rVV10": [2.14, 2.16], "HSE06": [3.38, 3.4]}, "structure_in_r²SCAN+rVV10": {"about": "The atoms within 2.9 Å of the plane where the domains were joined, in Å.", "cell": [[10.375, 0.0, 0.0], [0.0, 9.686, 0.0], [-0.008, 1.612, 25.294]], "atoms": ["Zn -0.248 6.455 -1.874", "O 2.957 6.455 -1.898", "Zn -0.251 0.013 -1.876", "O 2.955 0.003 -1.892", "Zn -0.255 3.214 -1.886", "O 2.944 3.222 -1.898", "Zn 4.933 6.458 -1.881", "O 8.149 6.457 -1.892", "Zn 4.929 -0.013 -1.884", "O 8.146 0.003 -1.892", "Zn 4.917 3.238 -1.878", "O 8.143 3.225 -1.901", "Zn 2.366 8.070 -0.988", "O 0.337 8.074 -0.966", "Mg 2.373 1.613 -0.965", "O 0.371 1.615 -0.965", "Zn 2.370 4.840 -0.980", "O 0.337 4.836 -0.966", "Zn 7.563 8.071 -0.977", "O 5.534 8.068 -0.968", "Zn 7.532 1.616 -0.996", "O 5.502 1.614 -0.961", "Zn 7.559 4.841 -0.984", "O 5.531 4.844 -0.970", "Zn 0.379 8.070 1.000", "O 2.410 8.074 0.979", "Mg 0.378 1.614 0.995", "O 2.377 1.611 0.990", "Zn 0.378 4.843 1.000", "O 2.410 4.839 0.984", "Zn 5.565 8.071 0.995", "O 7.593 8.070 0.985", "Zn 5.589 1.614 1.004", "O 7.618 1.616 0.969", "Zn 5.562 4.843 0.992", "O 7.589 4.844 0.978", "Zn 3.001 9.693 1.897", "O -0.206 9.687 1.910", "Zn 3.000 3.216 1.897", "O -0.208 3.227 1.909", "Zn 2.998 6.458 1.891", "O -0.210 6.457 1.912", "Zn 8.193 9.681 1.898", "O 4.977 9.689 1.905", "Zn 8.194 3.239 1.894", "O 4.977 3.225 1.906", "Zn 8.187 6.452 1.896", "O 4.975 6.456 1.907"]}, "run_times": ["r²SCAN+rVV10 relaxation of the unit cell, with starts or steps proposed by the learned potential PET-MAD, and its Berry phases (4 atoms): 22 s on 8 vCPUs (AMD EPYC).", "r²SCAN+rVV10 relaxations and elastic bands of a clean wall in the DFT code, with starts or steps proposed by the learned potential PET-MAD (36 atoms): 310 s on 8 vCPUs (AMD EPYC).", "r²SCAN+rVV10 single points, with a search for lower electronic states (36 atoms): 49 s on 8 vCPUs (AMD EPYC).", "r²SCAN+rVV10 relaxations of the alloy's two single domains, in the DFT code, with starts or steps proposed by the learned potential PET-MAD (216 atoms): 275 s on 16 vCPUs (Intel Xeon).", "r²SCAN+rVV10 relaxations of the alloy with the wall at one place, in the DFT code, with starts or steps proposed by the learned potential PET-MAD, 5 runs (216 atoms): 150 to 262 s each on 16 vCPUs (AMD EPYC, Intel Xeon).", "r²SCAN+rVV10 elastic bands of one step of the wall, in the DFT code, with starts or steps proposed by the learned potential PET-MAD, 3 runs (216 atoms): 1,209 to 2,832 s each on 16 vCPUs (AMD EPYC, Intel Xeon).", "r²SCAN+rVV10 single points, with a search for lower electronic states (216 atoms): 659 s on 16 vCPUs (AMD EPYC).", "r²SCAN relaxation of the unit cell, with starts or steps proposed by the learned potential PET-MAD, and its Berry phases (4 atoms): 23 s on 8 vCPUs (AMD EPYC).", "r²SCAN single points, with a search for lower electronic states (216 atoms): 1,149 s on 16 vCPUs (Intel Xeon).", "PBEsol relaxation of the unit cell, with starts or steps proposed by the learned potential PET-MAD, and its Berry phases (4 atoms): 19 s on 8 vCPUs (AMD EPYC).", "PBEsol single points, with a search for lower electronic states (216 atoms): 379 s on 16 vCPUs (AMD EPYC).", "LDA relaxation of the unit cell, with starts or steps proposed by the learned potential PET-MAD, and its Berry phases (4 atoms): 22 s on 8 vCPUs (AMD EPYC).", "LDA single points, with a search for lower electronic states (216 atoms): 859 s on 16 vCPUs (Intel Xeon).", "HSE06 relaxation of the unit cell, with starts or steps proposed by the learned potential PET-MAD (4 atoms): 25 s on 8 vCPUs (AMD EPYC).", "HSE06 single points, with a search for lower electronic states (216 atoms): 15,699 s on 32 vCPUs (Intel Xeon)."]}